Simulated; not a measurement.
{"formula": "TiW2Ir9", "space_group": "P4/mmm", "property": "plasma frequency and Fermi velocity", "method": {"name": "r²SCAN", "program": "The DFT code and BoltzTraP2 26.3.1", "known_error": "In our tests on 28 metals, its plasma frequencies missed the measured ones by 13% in the median and were mostly too high, most of all in the magnets Fe and FeSn, at 1.7 and 2.6 times the measured."}, "notes": ["BoltzTraP2 interpolated the bands from 1836 irreducible k-points. The sums over the Fermi surface are at 300 K, without spin–orbit coupling. The plasma frequency is Drude's, unscreened. All electrons are taken to have one mean free path λ, which isn't calculated. Correlations that make electrons heavier are left out."], "values": {"plasma_frequency_eV": 5.03, "rms_fermi_velocity_1e5_m_per_s": 6.07, "resistivity_times_mean_free_path_1e-16_ohm_m2": 12.5, "lowest_plasma_frequency_eV": 4.45, "highest_plasma_frequency_eV": 5.3, "resistivity_times_mean_free_path_along_best_axis_1e-16_ohm_m2": 11.4, "resistivity_times_mean_free_path_along_worst_axis_1e-16_ohm_m2": 15.4}, "structure": {"cell": {"a": 3.864, "c": 11.597}, "sites": [["Ti", "1a", 0, 0, 0], ["W", "2g", 0, 0, 0.3293], ["Ir", "1c", 0.5, 0.5, 0], ["Ir", "2e", 0, 0.5, 0.5], ["Ir", "2h", 0.5, 0.5, 0.3345], ["Ir", "4i", 0, 0.5, 0.1692]], "relaxed_in": "r²SCAN", "starting_structure": "a calculated one from the Alexandria database"}, "ground_state": {"method": "r²SCAN", "program": "dft", "energy_above_hull_meV_per_atom": 19, "magnetic_order": "none"}, "notes_on_the_results": {"notes": ["The plasma frequency is 5.30 eV in the ab plane and 4.45 along c, with a root mean square of 5.03. On their own k-mesh, these sums have 0.38 states per eV and atom at the Fermi level.", "The resistivity times λ is 11.4 × 10⁻¹⁶ Ω m² in the ab plane and 15.4 along c, with a harmonic mean of 12.5."]}, "run_times": {"this_property": ["r²SCAN single point with band energies (12 atoms, 256 k-points, bands at 56 k-points): 34 s on 4 vCPUs (Intel Xeon).", "r²SCAN single point with band energies, 10 runs (12 atoms, 256 k-points): from 11 s (bands at 126 k-points) to 45 s (bands at 320 k-points) on 16 vCPUs (Intel Xeon), summing to 4.8 min.", "BoltzTraP2, band interpolation and Boltzmann transport, 5 runs (12 atoms): from 7 s (14 bands, 56 irreducible k-points) to 39 s (16 bands, 1,836 irreducible k-points) on 4 vCPUs (AMD EPYC), summing to 87 s.", "Together these used 85 vCPU-minutes."]}}